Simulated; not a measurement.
{"formula": "U2PtSi2", "space_group": "C2/m", "property": "plasma frequency and Fermi velocity", "method": {"name": "r²SCAN", "program": "The DFT code and BoltzTraP2 26.3.1", "known_error": "In our tests on 28 metals, its plasma frequencies missed the measured ones by 13% in the median and were mostly too high, most of all in the magnets Fe and FeSn, at 1.7 and 2.6 times the measured."}, "notes": ["BoltzTraP2 interpolated the bands from 6626 irreducible k-points. The sums over the Fermi surface are at 300 K, without spin–orbit coupling, averaged over magnetic domains. The plasma frequency is Drude's, unscreened. All electrons are taken to have one mean free path λ, which isn't calculated. Correlations that make electrons heavier are left out.", "In reality an actinide's 5f bands are much changed by spin–orbit coupling and by correlation, which are left out, so these figures are only a rough guide wherever those bands reach the Fermi level.", "These are the figures of the magnetic order that is given, and can change much with that order.", "The remaining notes are on the crystal's structure and ground state.", "A partly filled 5f shell has several states in r²SCAN, and a calculation can end in one that is up to 0.1 eV per atom above the lowest, with another gap and another ranking of the magnetic orders. In our tests, r²SCAN's volumes for metals with moments on uranium ran from 4% too small to 7% too large.", "DFT can miss strong correlation in the 5f bands of uranium, so the real states at the Fermi level may be quite different.", "r²SCAN can give a metal moments that are too large, or that the real one lacks, and can choose the wrong order."], "caution": "The crystal's structure or ground state is in some doubt; see the notes after the results.", "values": {"plasma_frequency_eV": 1.38, "rms_fermi_velocity_1e5_m_per_s": 1.29, "resistivity_times_mean_free_path_1e-16_ohm_m2": 36.4, "lowest_plasma_frequency_eV": 1.28, "highest_plasma_frequency_eV": 1.5, "resistivity_times_mean_free_path_along_best_axis_1e-16_ohm_m2": 31.7, "resistivity_times_mean_free_path_along_worst_axis_1e-16_ohm_m2": 42.2}, "structure": {"cell": {"a": 10.852, "b": 3.999, "c": 9.351, "beta": 110.41}, "sites": [["U", "4i", 0.0067, 0, 0.3663], ["U", "4i", 0.2085, 0, 0.0694], ["Pt", "4i", 0.2947, 0, 0.6815], ["Si", "4i", 0.326, 0, 0.4218], ["Si", "4i", 0.4896, 0, 0.1223]], "relaxed_in": "r²SCAN", "starting_structure": "a calculated one from the Alexandria database"}, "ground_state": {"method": "r²SCAN", "program": "dft", "energy_above_hull_meV_per_atom": 91, "magnetic_order": "antiferromagnetic"}, "notes_on_the_results": {"notes": ["The plasma frequency is 1.50 eV at 7° from a, 1.36 along b and 1.28 at 7° from the normal to the ab plane, with a root mean square of 1.38. On their own k-mesh, these sums have 0.84 states per eV and atom at the Fermi level.", "The resistivity times λ is 31.7 × 10⁻¹⁶ Ω m² at 13° from a, 36.9 along b and 42.2 at 13° from the normal to the ab plane, with a harmonic mean of 36.4.", "The remaining notes are on the crystal's structure and ground state.", "The ground state's moments on uranium are the spins alone, without the orbital moments that spin–orbit coupling brings. The real moments on uranium, and their order, may be quite different, and in many such metals they vanish.", "In its magnetic order, a distortion strains the crystal by up to 0.3% and shifts atoms by up to 0.02 Å, which is averaged out in the structure that is given."]}, "run_times": {"this_property": ["r²SCAN single point with band energies, 29 runs (20 atoms, 270 k-points, spin-polarised): from 81 s (bands at 122 k-points) to 10 min (bands at 433 k-points) on 16 vCPUs, summing to 1.9 h.", "BoltzTraP2, band interpolation and Boltzmann transport, 4 runs (20 atoms, 26 bands): from 6 s (122 irreducible k-points) to 43 s (2,308 irreducible k-points) on 4 vCPUs (AMD EPYC), summing to 68 s.", "BoltzTraP2, band interpolation and Boltzmann transport (20 atoms, 26 bands, 6,626 irreducible k-points): 1.8 min on 32 vCPUs (AMD EPYC).", "Together these used 31 vCPU-hours."]}}